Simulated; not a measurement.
{"formula": "Sr2Ag4SbAs3", "space_group": "P-4m2", "property": "plasma frequency and Fermi velocity", "method": {"name": "r²SCAN", "program": "The DFT code and BoltzTraP2 26.3.1", "known_error": "In our tests on 28 metals, its plasma frequencies missed the measured ones by 13% in the median and were mostly too high, most of all in the magnets Fe and FeSn, at 1.7 and 2.6 times the measured."}, "notes": ["BoltzTraP2 interpolated the bands from 105 irreducible k-points. The sums over the Fermi surface are at 300 K, without spin–orbit coupling. The plasma frequency is Drude's, unscreened. All electrons are taken to have one mean free path λ, which isn't calculated. Correlations that make electrons heavier are left out."], "structure": {"cell": {"a": 4.468, "c": 11.617}, "sites": [["Sr", "2g", 0, 0.5, 0.2305], ["Ag", "1a", 0, 0, 0], ["Ag", "1b", 0.5, 0.5, 0], ["Ag", "2g", 0, 0.5, 0.6453], ["Sb", "1c", 0.5, 0.5, 0.5], ["As", "1d", 0, 0, 0.5], ["As", "2g", 0, 0.5, 0.8641]], "relaxed_in": "r²SCAN", "starting_structure": "a calculated one from the Alexandria database"}, "values": {"plasma_frequency_eV": 4.26, "rms_fermi_velocity_1e5_m_per_s": 8.24, "resistivity_times_mean_free_path_1e-16_ohm_m2": 23.7, "lowest_plasma_frequency_eV": 1.2, "highest_plasma_frequency_eV": 5.14, "resistivity_times_mean_free_path_along_best_axis_1e-16_ohm_m2": 16.5, "resistivity_times_mean_free_path_along_worst_axis_1e-16_ohm_m2": 207}, "ground_state": {"method": "r²SCAN", "program": "dft", "energy_above_hull_meV_per_atom": 62, "magnetic_order": "none"}, "notes_on_the_results": {"notes": ["The plasma frequency is 5.14 eV in the ab plane and 1.20 along c, with a root mean square of 4.26. On their own k-mesh, these sums have 0.24 states per eV and atom at the Fermi level.", "The resistivity times λ is 16.5 × 10⁻¹⁶ Ω m² in the ab plane and 207 along c, with a harmonic mean of 23.7."]}, "run_times": {"this_property": ["r²SCAN single point with band energies (10 atoms, 196 k-points, bands at 45 k-points): 37 s on 4 vCPUs (AMD EPYC).", "r²SCAN single point with band energies, 2 runs (10 atoms, 196 k-points): 15 s (bands at 105 k-points) and 41 s (bands at 320 k-points) on 16 vCPUs (AMD EPYC).", "BoltzTraP2, band interpolation and Boltzmann transport, 2 runs (10 atoms, 5 bands): 5 s (45 irreducible k-points) and 5 s (105 irreducible k-points) on 4 vCPUs (Intel Xeon).", "Together these used 18 vCPU-minutes."]}}